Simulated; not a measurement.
{"formula": "CuZn3InS5", "space_group": "P1", "property": "band gap", "method": {"name": "HSE06, without phonons or spin–orbit coupling, but for the values that name the coupling", "program": "dft", "known_error": "In our tests on 80 compounds of Cu or Ag, HSE06 missed the measured gap by 0.35 eV on average, and was usually too narrow."}, "structure": {"cell": {"a": 6.321, "b": 6.658, "c": 10.172, "alpha": 109.11, "beta": 90.02, "gamma": 89.97}, "sites": [["Cu", "1a", 0, 0, 0], ["Cu", "1a", 0.4993, 0.8712, 0.3973], ["Zn", "1a", 0.0033, 0.2028, 0.4015], ["Zn", "1a", 0.4972, 0.265, 0.2067], ["Zn", "1a", 0.496, 0.4629, 0.5892], ["Zn", "1a", 0.4987, 0.6697, 0.0017], ["Zn", "1a", 0.9903, 0.4022, 0.7944], ["Zn", "1a", 0.9972, 0.7995, 0.598], ["In", "1a", 0.499, 0.0616, 0.7994], ["In", "1a", 0.9978, 0.5984, 0.1997], ["S", "1a", 0.3627, 0.9988, 0.0099], ["S", "1a", 0.3657, 0.4143, 0.7971], ["S", "1a", 0.3674, 0.7907, 0.5868], ["S", "1a", 0.3694, 0.1957, 0.3999], ["S", "1a", 0.3907, 0.6001, 0.2006], ["S", "1a", 0.8624, 0.88, 0.4077], ["S", "1a", 0.8675, 0.2478, 0.1984], ["S", "1a", 0.8677, 0.6714, 0.9895], ["S", "1a", 0.8672, 0.4698, 0.5974], ["S", "1a", 0.8913, 0.0678, 0.8014]], "relaxed_in": "r²SCAN", "starting_structure": "a calculated one from the Materials Project"}, "values": {"band_gap_eV": 2.18, "gap_type": "direct", "valence_top_at": "Γ", "conduction_bottom_at": "Γ", "least_direct_gap_eV": 2.18, "band_gap_with_spin_orbit_eV": 2.17}, "ground_state": {"method": "r²SCAN", "program": "dft", "energy_above_hull_meV_per_atom": 11, "band_gap_eV": 1.31, "magnetic_order": "none"}, "notes_on_the_results": {"notes": ["The gap with spin–orbit coupling is HSE06's, less the 0.01 eV that the coupling takes from the gap in r²SCAN on this structure."]}, "run_times": {"this_property": ["HSE06 single point (20 atoms, 36 k-points): 39 s on 32 vCPUs (AMD EPYC).", "r²SCAN+SOC single point with band energies (20 atoms, 24 k-points, with a search for the band edges over many further k-points): 1.9 min on 16 vCPUs (AMD EPYC).", "Together these used 51 vCPU-minutes.", "Of these, the runs added for a study of the band edges with spin–orbit coupling (methods run: r²SCAN+SOC) used 30 vCPU-minutes.", "A calculation may also rest on runs that weren't added for it."]}}